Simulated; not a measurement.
{"film": "amorphous InGaZnO₄", "guest": "Cd", "charge": "+2", "method": "Plane-wave PAW DFT in our DFT code, at Γ, in fixed periodic cells with one added atom of the guest. Many starts were proposed by a learned potential, and r²SCAN found every structure here, with a cutoff of 330 eV, coarse grids and a held total spin. Energies are single points at those structures, with a free spin and the program's search for lower electronic states, in r²SCAN, r²SCAN+rVV10 and PBEsol at 570 eV, and in HSE06 and DD-PBE0 at 510 eV. (The cutoffs are smooth, and the program's warnings quote their upper ends, 10% higher.) Another method may prefer another site, spin or path than r²SCAN's. DD-PBE0 is PBE0 with 1/ε∞ of exact exchange, here 0.25. A full shell with a wide gap was tested for a magnetic state only in r²SCAN. There is no spin–orbit coupling, and no thermal or zero-point term. A cell's highest filled and lowest empty Kohn–Sham levels are given where they lie at the guest, shifted for its images, which can put them outside the gap.", "cells": "The film is modelled by 6 periodic cells, with no surface, which were chosen from 8 for a low energy and a wide gap. First the learned potential PET-MAD-S 1.6 quenched them from the melt at a median rate of about 60 K/ps, with springs to keep hot anions from pairing. r²SCAN, in an earlier build of our DFT code, then aged each by keeping whichever of over 100 local disturbances lowered it, and r²SCAN+rVV10 relaxed it to zero stress. This record uses 3 of them.", "check_against_measurements": "This film and charge haven't been checked. In the method's main check, which it missed, singly charged ions' barriers in SiO₂ and As₂Se₃ were about a quarter too low. Six looser comparisons were from 56% too low to 31% too high, and four disputed or doubtful measurements were missed by factors of 2 to 9.", "known_errors": "Cells' barriers scatter by a median 21% of their mean. A missed chain leaves a barrier too high, and a missed site too low. Searched twice as hard from another seed, 11 barriers under 2.8 eV moved by a mean of 7% (37% at worst). Higher ones are usually too high: 11 moved by a mean of 12% (39% at worst), mostly downwards. The RPA, at r²SCAN's structures, differed from 113 full shells' barriers by a mean of 4%, and VASP's r²SCAN from 14 barriers by 1%. In cells four times as large, 9 barriers at charge +1 moved by a mean of 1.4%, and 3 other saddles weren't found again. Real films have rarer and deeper traps, and other defects, than a few small cells do.", "film_alone": {"atoms_in_a_cell": {"Ga": 15, "In": 15, "O": 60, "Zn": 15}, "density_g_per_cm3": 6.12, "r²SCAN_permittivity_at_Γ_as_a_median_of_three_cells": {"static": 12.6, "optical": 3.97}, "gap_at_Γ_eV": {"r²SCAN": 1.51, "r²SCAN+rVV10": 1.47, "PBEsol": 0.96, "HSE06": 2.66, "DD-PBE0": 3.38}}, "definitions": "A cell's barrier is the highest top on the lowest chain of hops found that takes the guest from its lowest site to a site at least 10 Å away, and counts from the lowest site. The search, in r²SCAN, pulled the guest from the low sites in many directions, ran elastic bands between some of them, converged the saddles that mattered, and relaxed to both sides of each. The other methods were run only at the first site and r²SCAN's one or two highest tops, so they can miss their own highest. It's that atom's own barrier, with no field and no other defect. The charge is the whole cell's, and the barrier has no correction for its images. The film's strain energy is that of its atoms as they stand, with the guest taken away, over the untouched film. Its lasting change compares the last site with the first, each emptied and relaxed. Two of the film's atoms count as bonded up to 0.33 Å over their covalent radii's sum, unless both are Si, Ge, B or P and they share two or more N, O or C neighbours. A bond is listed as broken or made only if their distance also changes by over 0.5 Å, and a metal's contacts with metals, Si or Ge aren't listed.", "this_charge's_mean_energy_over_the_stablest_at_mid-gap_eV": {"r²SCAN": 0.0, "HSE06": 0.0}, "methods_spread_percent_of_r²SCAN's": 9, "methods_agree_on_the_cells'_order": true, "by_cell": {"cell 1": {"search": "15 paths that a learned potential proposed, 450 pulls and 52 bands met 156 sites and 40 converged saddles, in 15,374 force calls, of which the last 3,722 gained little or nothing. It had gone on from a lower site that was found after it first ended.", "r²SCAN": {"lowest_site": {"film's_bonds_changed": {"broken": {"Ga–O": 2, "Zn–O": 5}, "made": {"Ga–O": 2, "Zn–O": 3}}, "neighbours_Å": "O 2.18, O 2.19, O 2.27, O 2.27, O 2.36, O 2.48", "guest's_Bader_charge_e": 1.35, "cell's_moment_μB": 0, "highest_filled_level": {"over_the_film's_valence_edge_eV": -0.38, "share_on_the_guest": 0.09}, "film's_strain_energy_eV": 3.66, "atoms_within_3.6_Å_of_the_guest_xyz": "O -1.25 1.66 0.64; O 0.63 -1.41 -1.55; O 1.63 1.25 -0.97; O -1.55 -1.61 0.39; O 1.16 0.57 1.97; O -1.62 0.19 -1.87; Ga -0.60 -1.04 -3.03; In -0.20 2.35 2.28; In -0.50 -3.18 -0.69; Zn 3.25 0.46 -0.30; Ga 0.43 -0.64 3.21; Zn 1.02 3.08 -0.67; O 3.03 -1.40 0.11; In -3.07 -1.08 -0.98; Ga -1.56 1.87 -2.48; O 1.33 -2.18 2.42; Ga 2.34 -2.20 -1.47"}, "highest_top": {"distance_from_the_lowest_site_Å": 2.4, "film's_bonds_changed_since_then": {"broken": {"Ga–O": 1, "In–O": 1, "Zn–O": 3}, "made": {"Zn–O": 2}}, "neighbours_Å": "O 2.11, O 2.17, O 2.30, O 2.31, O 2.31, Zn 2.65, Zn 2.95", "guest's_Bader_charge_e": 1.24, "cell's_moment_μB": 0, "film's_strain_energy_eV": 3.5, "atoms_within_3.6_Å_of_the_guest_xyz": "O -0.14 -1.50 -1.48; O 0.34 1.80 -1.16; O -2.14 -0.61 0.59; O 0.26 1.33 1.87; O 0.87 -1.53 1.50; Zn -1.70 1.06 1.73; O 2.69 0.69 0.08; Zn 2.26 0.32 -1.87; In -1.44 -2.57 -0.19; Ga 2.54 -0.65 1.37; In 1.35 2.66 0.47; O -2.26 2.19 0.17; Ga -1.34 2.46 -1.58; In -1.49 -0.80 -2.98; O -2.56 0.94 -2.12"}, "hops": [{"top_eV": 2.36, "neighbours_at_the_top_Å": "O 2.11, O 2.17, O 2.30, O 2.31, O 2.31, Zn 2.65, Zn 2.95", "next_site_eV": 1.59, "neighbours_there_Å": "O 2.13, O 2.23, O 2.27, O 2.27, O 2.29, O 2.61, Zn 2.64", "guest_moves_Å": 2.5, "film's_largest_move_Å": 3.3, "lesser_sites_passed": 3}, {"top_eV": 2.08, "neighbours_at_the_top_Å": "O 2.13, O 2.16, O 2.22, O 2.33, O 2.51, Zn 2.54, O 2.70", "next_site_eV": 0.2, "neighbours_there_Å": "O 2.20, O 2.27, O 2.37, O 2.48, O 2.59, In 3.02", "guest_moves_Å": 3.9, "film's_largest_move_Å": 2.0, "lesser_sites_passed": 2}, {"top_eV": 1.36, "neighbours_at_the_top_Å": "O 2.08, O 2.26, O 2.38, O 2.46, Zn 2.55, O 2.57, O 2.60", "next_site_eV": 0.83, "neighbours_there_Å": "O 2.13, O 2.32, O 2.36, O 2.40, O 2.46, O 2.54, Zn 2.56", "guest_moves_Å": 2.9, "film's_largest_move_Å": 1.9, "lesser_sites_passed": 1}, {"top_eV": 1.59, "neighbours_at_the_top_Å": "O 2.12, O 2.16, O 2.22, O 2.23, O 2.65", "next_site_eV": 0.59, "neighbours_there_Å": "O 2.07, O 2.10, O 2.25, O 2.38", "guest_moves_Å": 3.0, "film's_largest_move_Å": 2.4}, {"top_eV": 1.28, "neighbours_at_the_top_Å": "O 2.10, O 2.28, O 2.30, O 2.34, O 2.68", "next_site_eV": 0.72, "neighbours_there_Å": "O 2.13, O 2.25, O 2.29, O 2.29, O 2.37", "guest_moves_Å": 2.1, "film's_largest_move_Å": 2.3, "lesser_sites_passed": 2}, {"top_eV": 2.12, "neighbours_at_the_top_Å": "O 2.00, O 2.07, O 2.36, O 2.40, Zn 2.67", "next_site_eV": 1.98, "neighbours_there_Å": "O 2.07, O 2.12, O 2.24, O 2.27, Zn 2.61", "guest_moves_Å": 2.2, "film's_largest_move_Å": 1.9}], "film's_bonds_changed_at_the_end": {"broken": {"Ga–O": 2, "In–O": 2, "Zn–O": 8}, "made": {"Ga–O": 2, "In–O": 1, "Zn–O": 9}}, "lasting_change_in_the_film_eV": 0.83}}, "cell 2": {"search": "4 paths that a learned potential proposed, 401 pulls and 17 bands met 175 sites and 50 converged saddles, in 17,776 force calls, of which the last 1,758 gained little or nothing.", "r²SCAN": {"lowest_site": {"film's_bonds_changed": {"broken": {"Ga–O": 2, "In–O": 7, "Zn–O": 8}, "made": {"Ga–O": 2, "In–O": 10, "Zn–O": 6}}, "neighbours_Å": "O 2.18, O 2.22, O 2.25, O 2.26, O 2.56", "guest's_Bader_charge_e": 1.3, "cell's_moment_μB": 0, "film's_strain_energy_eV": 1.48, "atoms_within_3.6_Å_of_the_guest_xyz": "O 0.33 -2.06 0.66; O -1.00 1.77 -0.90; O 2.16 0.60 0.26; O -1.21 1.06 1.59; O -0.77 -1.10 -2.18; O 1.49 0.49 -2.39; Zn -1.96 0.51 -2.10; O -2.73 -1.23 -0.31; In -1.19 -2.71 -0.88; O 1.04 0.11 2.99; Ga 2.51 -0.07 1.94; Ga 0.08 1.69 2.78; Ga -1.87 2.64 0.60; In 0.47 2.38 -2.30; Ga 0.64 -0.86 -3.29; In 3.21 -0.35 -1.44"}, "highest_top": {"distance_from_the_lowest_site_Å": 9.9, "film's_bonds_changed_since_then": {"broken": {"Ga–O": 4, "In–O": 2, "Zn–O": 2}, "made": {"Ga–O": 3, "In–O": 4, "Zn–O": 7}}, "neighbours_Å": "O 2.07, O 2.21, O 2.22, O 2.53, O 2.58", "guest's_Bader_charge_e": 1.27, "cell's_moment_μB": 0, "film's_strain_energy_eV": 2.86, "atoms_within_3.6_Å_of_the_guest_xyz": "O 1.53 -1.37 0.20; O -1.87 0.44 -1.10; O 0.60 1.99 -0.76; O 0.59 -0.81 -2.33; O -2.12 -0.18 1.46; Ga 0.78 -2.20 1.62; In -0.47 1.00 -2.68; O 0.59 1.51 2.48; Ga -0.99 0.55 2.76; Ga -2.89 1.08 0.31; O 0.00 -1.19 2.90; Ga 2.27 2.12 -1.62; In 2.33 -2.06 -1.65; Zn 1.91 2.76 1.15; Zn -2.81 -1.11 -1.87"}, "hops": [{"top_eV": 2.21, "neighbours_at_the_top_Å": "O 2.06, O 2.08, O 2.36, O 2.51, O 2.60, O 2.63", "next_site_eV": 1.67, "neighbours_there_Å": "O 2.14, O 2.17, O 2.21, O 2.39, O 2.43", "guest_moves_Å": 5.4, "film's_largest_move_Å": 1.4, "lesser_sites_passed": 4}, {"top_eV": 2.18, "neighbours_at_the_top_Å": "O 2.19, O 2.22, O 2.26, O 2.29, O 2.37", "next_site_eV": 1.11, "neighbours_there_Å": "O 2.13, O 2.21, O 2.25, O 2.30, O 2.48", "guest_moves_Å": 3.0, "film's_largest_move_Å": 2.5, "lesser_sites_passed": 5}, {"top_eV": 2.32, "neighbours_at_the_top_Å": "O 2.07, O 2.21, O 2.22, O 2.53, O 2.58", "next_site_eV": 0.42, "neighbours_there_Å": "O 2.17, O 2.23, O 2.27, O 2.27, O 2.51", "guest_moves_Å": 3.4, "film's_largest_move_Å": 1.4, "lesser_sites_passed": 1}], "film's_bonds_changed_at_the_end": {"broken": {"Ga–O": 1, "Zn–O": 2}, "made": {"Ga–O": 1, "In–O": 4, "Zn–O": 3}}, "lasting_change_in_the_film_eV": 0.66}}, "cell 3": {"search": "4 paths that a learned potential proposed, 1172 pulls and 29 bands met 355 sites and 103 converged saddles, in 44,933 force calls, of which the last 9,260 gained little or nothing.", "r²SCAN": {"lowest_site": {"film's_bonds_changed": {"broken": {"Ga–O": 5, "Zn–O": 6}, "made": {"Ga–O": 2, "Zn–O": 5}}, "neighbours_Å": "O 2.15, O 2.17, O 2.19, O 2.37", "guest's_Bader_charge_e": 1.3, "cell's_moment_μB": 0, "film's_strain_energy_eV": 2.33, "atoms_within_3.6_Å_of_the_guest_xyz": "O 1.21 1.68 -0.55; O -1.70 -1.14 -0.74; O -0.04 0.03 2.19; O 1.31 -1.95 -0.32; Zn -0.22 -2.19 -1.59; O 2.80 -0.06 1.21; O -1.91 1.79 -1.65; Ga 2.89 1.35 0.08; O -2.76 1.09 1.40; O -1.00 2.99 0.95; Ga 0.55 3.33 0.06; Ga -2.46 2.31 0.01; In -0.99 1.81 2.76; Zn -1.03 -1.51 2.98; O 0.19 -1.34 -3.27; In -3.39 -0.82 0.59; In 1.85 -0.65 3.00"}, "highest_top": {"distance_from_the_lowest_site_Å": 6.9, "film's_bonds_changed_since_then": {"broken": {"Ga–O": 3, "In–O": 1, "Zn–O": 5}, "made": {"Ga–O": 6, "Zn–O": 6}}, "neighbours_Å": "O 2.07, O 2.11, O 2.27, O 2.48, O 2.50, In 2.72", "guest's_Bader_charge_e": 1.23, "cell's_moment_μB": 0, "film's_strain_energy_eV": 2.95, "atoms_within_3.6_Å_of_the_guest_xyz": "O 1.82 -0.95 -0.22; O -2.09 0.04 0.24; O 0.68 2.07 0.64; O -1.36 -0.12 -2.07; O -0.57 -2.39 -0.45; In 1.90 0.53 1.88; Ga -2.01 1.49 -1.13; Ga -2.06 -1.53 -1.01; O 0.16 0.17 2.97; Zn 1.07 -2.35 -1.58; O 2.23 1.05 -2.15; Ga 3.32 -0.11 -1.04; In 2.22 2.63 -0.71"}, "hops": [{"top_eV": 1.92, "neighbours_at_the_top_Å": "O 2.09, O 2.19, O 2.29, O 2.37", "next_site_eV": 0.93, "neighbours_there_Å": "O 2.08, O 2.18, O 2.21, O 2.51", "guest_moves_Å": 2.7, "film's_largest_move_Å": 3.1, "lesser_sites_passed": 7}, {"top_eV": 2.01, "neighbours_at_the_top_Å": "O 2.18, O 2.25, O 2.27, O 2.28, O 2.42", "next_site_eV": 1.58, "neighbours_there_Å": "O 2.16, O 2.24, O 2.29, O 2.31, O 2.46", "guest_moves_Å": 2.0, "film's_largest_move_Å": 1.9, "lesser_sites_passed": 2}, {"top_eV": 2.13, "neighbours_at_the_top_Å": "O 2.10, O 2.18, O 2.31, O 2.32, Zn 2.63, O 2.67", "next_site_eV": 1.51, "neighbours_there_Å": "O 2.06, O 2.09, O 2.16, O 2.28", "guest_moves_Å": 2.2, "film's_largest_move_Å": 1.9, "lesser_sites_passed": 1}, {"top_eV": 2.46, "neighbours_at_the_top_Å": "O 2.08, O 2.13, O 2.31, O 2.46, In 2.65, O 2.69", "next_site_eV": 1.89, "neighbours_there_Å": "O 2.17, O 2.22, O 2.25, O 2.30, O 2.42, O 2.61, In 2.79", "guest_moves_Å": 2.8, "film's_largest_move_Å": 2.6, "lesser_sites_passed": 1}, {"top_eV": 2.61, "neighbours_at_the_top_Å": "O 2.07, O 2.11, O 2.27, O 2.48, O 2.50, In 2.72", "next_site_eV": 1.39, "neighbours_there_Å": "O 2.12, O 2.20, O 2.24, O 2.35, O 2.46", "guest_moves_Å": 4.3, "film's_largest_move_Å": 1.0, "lesser_sites_passed": 2}, {"top_eV": 2.36, "neighbours_at_the_top_Å": "O 2.10, O 2.13, O 2.17, O 2.54, Zn 2.61", "next_site_eV": 1.97, "neighbours_there_Å": "O 2.12, O 2.18, O 2.28, O 2.35, O 2.36, Zn 2.60", "guest_moves_Å": 2.0, "film's_largest_move_Å": 0.9}], "film's_bonds_changed_at_the_end": {"broken": {"Ga–O": 3, "Zn–O": 6}, "made": {"Ga–O": 4, "Zn–O": 7}}, "lasting_change_in_the_film_eV": -0.64}}}, "doubts": ["Some of these results are doubtful; see the notes after them."], "notes_on_the_results": {"doubts": ["In cell 1 the guest leaves the film damaged, so a lower way probably exists, which may be a collective one.", "In the single step over the highest top in cell 1, one of the film's atoms moves 1.5 Å, and the guest only 0.3 Å. That may be what frees the guest, or a lower chain may avoid it.", "In cell 2 the guest leaves the film damaged, so a lower way probably exists, which may be a collective one.", "The search in cell 2 was still finding lower chains or sites near its end."]}, "run_times": ["further relaxations at one charge, in r²SCAN at the searches' cutoff, in our DFT code, 3 runs (106 atoms): 982 to 1,718 s each on 8 vCPUs (AMD EPYC, Intel Xeon).", "a stretch of the search for hops, in r²SCAN at the searches' cutoff, in our DFT code, 10 runs (106 atoms): 1,202 to 8,055 s each on 16 vCPUs (AMD EPYC, AMD EPYC 9755, Intel Xeon).", "searches for saddles and their ends with a learned potential, and not DFT, 8 runs (106 atoms): 167 to 598 s each on one shared H100.", "saddles from proposed paths, in r²SCAN at the searches' cutoff, in our DFT code, 3 runs (106 atoms): 1,481 to 4,359 s each on 8 vCPUs (AMD EPYC, Intel Xeon).", "bands that could complete a lower chain, in r²SCAN at the searches' cutoff, in our DFT code, 4 runs (106 atoms): 19 to 56 s each on one H100.", "relaxations of the film with the guest taken out, in r²SCAN at the searches' cutoff, in our DFT code, 4 runs (105 atoms): 194 to 783 s each on 4 vCPUs (AMD EPYC, AMD EPYC 9755).", "single points in r²SCAN, with the search for lower states, in our DFT code, 12 runs (105 to 106 atoms): 89 to 409 s each on 8 vCPUs (AMD EPYC, AMD EPYC 9755, Intel Xeon, Intel Xeon 6975P-C).", "a stretch of the search for hops, in r²SCAN at the searches' cutoff, in our DFT code, 4 runs (106 atoms): 369 to 2,548 s each on one H100.", "saddles from proposed paths, in r²SCAN at the searches' cutoff, in our DFT code (106 atoms): 66 s on one H100.", "single points in r²SCAN, then r²SCAN+rVV10, then PBEsol, with the search for lower states, in our DFT code, 8 runs (106 atoms): 89 to 444 s each on 8 vCPUs (AMD EPYC, AMD EPYC 9755, Intel Xeon, Intel Xeon 6975P-C).", "single points in HSE06, then DD-PBE0, with the search for lower states, in our DFT code, 8 runs (106 atoms): 28 to 44 s each on one H100."]}